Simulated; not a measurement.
{"material": "amorphous Mg₀.₉P₀.₁O₁.₁₅ on GaN", "family": "amorphous insulators on GaN and silicon carbide", "design": {"channel": "GaN", "host": "Mg", "guest": "P", "share": 0.1, "nitrogen": 0}, "what": "one periodic stack of amorphous Mg₀.₉P₀.₁O₁.₁₅ and GaN(0001), with two interfaces", "formula": "Ga120Mg56H18N120O80P6", "method": "Quenched from the melt with the learned potential PET-MAD, and partly relaxed in r²SCAN with the channel's inner planes held. The barriers use this stack's line-up, HSE06 edges for the channel, and dielectric-dependent PBE0 edges for the vibrating glass. The channel is two mirrored halves, whose backs are capped with hydrogen and face each other across a gap.", "check_against_measurements": {"summary": "Barriers for holes were compared with 18 photoemission values from three groups, mostly of simple oxides on GaN. A change of insulator within one group's values was 0.63 eV off, against 1.03 eV for predicting no change, but among the metal oxides alone it was hardly better than predicting no change. Barriers for electrons failed the same check (1.6 eV off, no better than no change), and oxynitrides, the interface's own dipole and the other properties are unchecked.", "properties": {"barrier for holes": {"bar": "missed, with an error in a change of 0.63 eV, where 0.5 was allowed and predicting no change gives 1.03", "least_change_taken_as_resolved": "0.65 eV"}}, "failed": {"barrier for electrons": "an error in a change of 1.63 eV, against a bar of 0.50 and 1.60 for predicting no change"}}, "known_limit": "Against 12 measured cases on GaN and SiC, ten of this method's conduction edges were within about 0.8 eV, as often high as low. MgO's was about 3 eV too low, and that of an oxide of Al and Ti 1.5 eV too high. So a change in the barrier for electrons between insulators was no better than predicting none.", "caveats": ["By our own rule, a cell is partly crystallised if its cations' strongest Bragg peak is over half a perfect crystal's. Glassy ones have 0.15 to 0.4 of it, and some lie between.", "The hybrid's gaps of these glasses can miss those of real films by about 2 eV either way. Silica's is 9.9 eV against a measured 8.9 (Afanas'ev and Stesmans, 2000), and MgO's barriers on GaN are 2.3 eV for holes and 0.1 for electrons, against a measured 1.2 and 2.8 (Supardan and colleagues, 2019)."], "why_null": "On GaN, this method put the conduction edge about 3 eV too low for MgO, and 1.5 eV too high for an oxide of Al and Ti, so it gives no barrier for electrons for insulators like those.", "against_photoemission": "This very pair wasn't compared. In the check's MgO on GaN, the insulator's conduction edge over the channel's valence edge is 2.91 eV below one group's measured value, and the barrier for holes is 1.12 eV above one group's measured value. This design may miss by another amount.", "quench_ps": 13.8, "partly_crystallised": false, "strongest_bragg_peak_of_the_cations": 0.345, "barriers_ev": {"electrons": null, "holes": 1.901}, "r2scan_gap_at_one_k_point_ev": 2.325, "largest_force_left_ev_angstrom": 0.174, "structure_from_learned_potential": {"lattice_angstrom": [[9.567, 5.524, 0.0], [-9.567, 5.524, 0.0], [0.0, 0.0, 46.474]], "sites_fractional": [["Ga", 0.0043, 0.5006, 0.6038], ["Ga", 0.1705, 0.8376, 0.6056], ["Ga", 0.9988, 0.9966, 0.6035], ["Ga", 0.1686, 0.3355, 0.6037], ["Ga", 0.3379, 0.6707, 0.6038], ["Ga", 0.3361, 0.1691, 0.6036], ["Ga", 0.5007, 0.4988, 0.603], ["Ga", 0.668, 0.8316, 0.6018], ["Ga", 0.5021, 0.0019, 0.604], ["Ga", 0.6689, 0.3324, 0.6046], ["Ga", 0.8376, 0.6637, 0.605], ["Ga", 0.8332, 0.1628, 0.6018], ["N", 0.1689, 0.6699, 0.5909], ["N", 0.3345, 0.0006, 0.5903], ["N", 0.1665, 0.166, 0.5904], ["N", 0.3349, 0.502, 0.5896], ["N", 0.5027, 0.8361, 0.5894], ["N", 0.5039, 0.3332, 0.5898], ["N", 0.6715, 0.6647, 0.59], ["N", 0.8351, 0.9978, 0.5888], ["N", 0.6676, 0.1674, 0.5896], ["N", 0.8358, 0.4983, 0.5906], ["N", 0.002, 0.831, 0.5906], ["N", 0.0008, 0.3335, 0.5897], ["Ga", 0.167, 0.6675, 0.5484], ["Ga", 0.3332, 0.9997, 0.5482], ["Ga", 0.1666, 0.1666, 0.5481], ["Ga", 0.3335, 0.5004, 0.5478], ["Ga", 0.5001, 0.8338, 0.5477], ["Ga", 0.5007, 0.3332, 0.5479], ["Ga", 0.6676, 0.6661, 0.5479], ["Ga", 0.8338, 0.9997, 0.5472], ["Ga", 0.6663, 0.1669, 0.5478], ["Ga", 0.8334, 0.4997, 0.5483], ["Ga", 0.0004, 0.8327, 0.5483], ["Ga", 0.0004, 0.3337, 0.5477], ["N", 0.0, 0.5, 0.5341], ["N", 0.1667, 0.8333, 0.5341], ["N", 0.0, 0.0, 0.5341], ["N", 0.1667, 0.3333, 0.5341], ["N", 0.3333, 0.6667, 0.5341], ["N", 0.3333, 0.1667, 0.5341], ["N", 0.5, 0.5, 0.5341], ["N", 0.6667, 0.8333, 0.5341], ["N", 0.5, 0.0, 0.5341], ["N", 0.6667, 0.3333, 0.5341], ["N", 0.8333, 0.6667, 0.5341], ["N", 0.8333, 0.1667, 0.5341], ["Ga", 0.0, 0.5, 0.492], ["Ga", 0.1667, 0.8333, 0.492], ["Ga", 0.0, 0.0, 0.492], ["Ga", 0.1667, 0.3333, 0.492], ["Ga", 0.3333, 0.6667, 0.492], ["Ga", 0.3333, 0.1667, 0.492], ["Ga", 0.5, 0.5, 0.492], ["Ga", 0.6667, 0.8333, 0.492], ["Ga", 0.5, 0.0, 0.492], ["Ga", 0.6667, 0.3333, 0.492], ["Ga", 0.8333, 0.6667, 0.492], ["Ga", 0.8333, 0.1667, 0.492], ["N", 0.1667, 0.6667, 0.4782], ["N", 0.3333, 1.0, 0.4782], ["N", 0.1667, 0.1667, 0.4782], ["N", 0.3333, 0.5, 0.4782], ["N", 0.5, 0.8333, 0.4782], ["N", 0.5, 0.3333, 0.4782], ["N", 0.6667, 0.6667, 0.4782], ["N", 0.8333, 1.0, 0.4782], ["N", 0.6667, 0.1667, 0.4782], ["N", 0.8333, 0.5, 0.4782], ["N", 0.0, 0.8333, 0.4782], ["N", 1.0, 0.3333, 0.4782], ["Ga", 0.1667, 0.6667, 0.4361], ["Ga", 0.3333, 1.0, 0.4361], ["Ga", 0.1667, 0.1667, 0.4361], ["Ga", 0.3333, 0.5, 0.4361], ["Ga", 0.5, 0.8333, 0.4361], ["Ga", 0.5, 0.3333, 0.4361], ["Ga", 0.6667, 0.6667, 0.4361], ["Ga", 0.8333, 1.0, 0.4361], ["Ga", 0.6667, 0.1667, 0.4361], ["Ga", 0.8333, 0.5, 0.4361], ["Ga", 0.0, 0.8333, 0.4361], ["Ga", 1.0, 0.3333, 0.4361], ["N", 0.0, 0.5, 0.4223], ["N", 0.1667, 0.8333, 0.4223], ["N", 0.0, 0.0, 0.4223], ["N", 0.1667, 0.3333, 0.4223], ["N", 0.3333, 0.6667, 0.4223], ["N", 0.3333, 0.1667, 0.4223], ["N", 0.5, 0.5, 0.4223], ["N", 0.6667, 0.8333, 0.4223], ["N", 0.5, 0.0, 0.4223], ["N", 0.6667, 0.3333, 0.4223], ["N", 0.8333, 0.6667, 0.4223], ["N", 0.8333, 0.1667, 0.4223], ["Ga", 0.0, 0.5, 0.3802], ["Ga", 0.1667, 0.8333, 0.3802], ["Ga", 0.0, 0.0, 0.3802], ["Ga", 0.1667, 0.3333, 0.3802], ["Ga", 0.3333, 0.6667, 0.3802], ["Ga", 0.3333, 0.1667, 0.3802], ["Ga", 0.5, 0.5, 0.3802], ["Ga", 0.6667, 0.8333, 0.3802], ["Ga", 0.5, 0.0, 0.3802], ["Ga", 0.6667, 0.3333, 0.3802], ["Ga", 0.8333, 0.6667, 0.3802], ["Ga", 0.8333, 0.1667, 0.3802], ["N", 0.1667, 0.6667, 0.3664], ["N", 0.3333, 1.0, 0.3664], ["N", 0.1667, 0.1667, 0.3664], ["N", 0.3333, 0.5, 0.3664], ["N", 0.5, 0.8333, 0.3664], ["N", 0.5, 0.3333, 0.3664], ["N", 0.6667, 0.6667, 0.3664], ["N", 0.8333, 1.0, 0.3664], ["N", 0.6667, 0.1667, 0.3664], ["N", 0.8333, 0.5, 0.3664], ["N", 0.0, 0.8333, 0.3664], ["N", 1.0, 0.3333, 0.3664], ["H", 0.3333, 1.0, 0.3445], ["H", 0.1667, 0.1667, 0.3445], ["H", 0.3333, 0.5, 0.3445], ["H", 0.5, 0.8333, 0.3445], ["H", 0.6667, 0.6667, 0.3445], ["H", 0.6667, 0.1667, 0.3445], ["H", 0.8333, 0.5, 0.3445], ["H", 0.0, 0.8333, 0.3445], ["H", 1.0, 0.3333, 0.3445], ["Ga", 0.0029, 0.4987, 1.0], ["Ga", 0.1619, 0.8288, 0.0001], ["Ga", 0.0007, 0.9996, 0.9983], ["Ga", 0.1678, 0.3332, 0.0012], ["Ga", 0.3342, 0.6676, 0.0014], ["Ga", 0.3319, 0.1648, 0.9996], ["Ga", 0.5009, 0.5022, 0.0002], ["Ga", 0.6687, 0.8353, 0.9989], ["Ga", 0.4995, 0.9972, 0.9992], ["Ga", 0.6661, 0.3321, 0.0086], ["Ga", 0.8325, 0.6686, 0.9994], ["Ga", 0.8341, 0.1671, 0.9974], ["N", 0.1652, 0.665, 0.0146], ["N", 0.3329, 0.9981, 0.0132], ["N", 0.1671, 0.1648, 0.0139], ["N", 0.3347, 0.5002, 0.0147], ["N", 0.5026, 0.8351, 0.0141], ["N", 0.4986, 0.3325, 0.0142], ["N", 0.6674, 0.6677, 0.0138], ["N", 0.8351, 0.0027, 0.0128], ["N", 0.6662, 0.1643, 0.0136], ["N", 0.8341, 0.5007, 0.0135], ["N", 0.9976, 0.8325, 0.0139], ["N", 0.9979, 0.3311, 0.0138], ["Ga", 0.1669, 0.6668, 0.0561], ["Ga", 0.3333, 0.9995, 0.0554], ["Ga", 0.166, 0.1658, 0.0557], ["Ga", 0.3333, 0.5001, 0.0562], ["Ga", 0.5008, 0.8334, 0.0558], ["Ga", 0.4974, 0.3332, 0.0568], ["Ga", 0.667, 0.6675, 0.0556], ["Ga", 0.834, 0.0003, 0.055], ["Ga", 0.667, 0.1636, 0.0565], ["Ga", 0.836, 0.5028, 0.0566], ["Ga", 0.0, 0.8341, 0.0556], ["Ga", 0.9994, 0.3326, 0.0556], ["N", 0.0, 0.5, 0.0697], ["N", 0.1667, 0.8333, 0.0697], ["N", 0.0, 0.0, 0.0697], ["N", 0.1667, 0.3333, 0.0697], ["N", 0.3333, 0.6667, 0.0697], ["N", 0.3333, 0.1667, 0.0697], ["N", 0.5, 0.5, 0.0697], ["N", 0.6667, 0.8333, 0.0697], ["N", 0.5, 0.0, 0.0697], ["N", 0.6667, 0.3333, 0.0697], ["N", 0.8333, 0.6667, 0.0697], ["N", 0.8333, 0.1667, 0.0697], ["Ga", 0.0, 0.5, 0.1118], ["Ga", 0.1667, 0.8333, 0.1118], ["Ga", 0.0, 0.0, 0.1118], ["Ga", 0.1667, 0.3333, 0.1118], ["Ga", 0.3333, 0.6667, 0.1118], ["Ga", 0.3333, 0.1667, 0.1118], ["Ga", 0.5, 0.5, 0.1118], ["Ga", 0.6667, 0.8333, 0.1118], ["Ga", 0.5, 0.0, 0.1118], ["Ga", 0.6667, 0.3333, 0.1118], ["Ga", 0.8333, 0.6667, 0.1118], ["Ga", 0.8333, 0.1667, 0.1118], ["N", 0.1667, 0.6667, 0.1255], ["N", 0.3333, 1.0, 0.1255], ["N", 0.1667, 0.1667, 0.1255], ["N", 0.3333, 0.5, 0.1255], ["N", 0.5, 0.8333, 0.1255], ["N", 0.5, 0.3333, 0.1255], ["N", 0.6667, 0.6667, 0.1255], ["N", 0.8333, 1.0, 0.1255], ["N", 0.6667, 0.1667, 0.1255], ["N", 0.8333, 0.5, 0.1255], ["N", 0.0, 0.8333, 0.1255], ["N", 1.0, 0.3333, 0.1255], ["Ga", 0.1667, 0.6667, 0.1677], ["Ga", 0.3333, 1.0, 0.1677], ["Ga", 0.1667, 0.1667, 0.1677], ["Ga", 0.3333, 0.5, 0.1677], ["Ga", 0.5, 0.8333, 0.1677], ["Ga", 0.5, 0.3333, 0.1677], ["Ga", 0.6667, 0.6667, 0.1677], ["Ga", 0.8333, 1.0, 0.1677], ["Ga", 0.6667, 0.1667, 0.1677], ["Ga", 0.8333, 0.5, 0.1677], ["Ga", 0.0, 0.8333, 0.1677], ["Ga", 1.0, 0.3333, 0.1677], ["N", 0.0, 0.5, 0.1814], ["N", 0.1667, 0.8333, 0.1814], ["N", 0.0, 0.0, 0.1814], ["N", 0.1667, 0.3333, 0.1814], ["N", 0.3333, 0.6667, 0.1814], ["N", 0.3333, 0.1667, 0.1814], ["N", 0.5, 0.5, 0.1814], ["N", 0.6667, 0.8333, 0.1814], ["N", 0.5, 0.0, 0.1814], ["N", 0.6667, 0.3333, 0.1814], ["N", 0.8333, 0.6667, 0.1814], ["N", 0.8333, 0.1667, 0.1814], ["Ga", 0.0, 0.5, 0.2235], ["Ga", 0.1667, 0.8333, 0.2235], ["Ga", 0.0, 0.0, 0.2235], ["Ga", 0.1667, 0.3333, 0.2235], ["Ga", 0.3333, 0.6667, 0.2235], ["Ga", 0.3333, 0.1667, 0.2235], ["Ga", 0.5, 0.5, 0.2235], ["Ga", 0.6667, 0.8333, 0.2235], ["Ga", 0.5, 0.0, 0.2235], ["Ga", 0.6667, 0.3333, 0.2235], ["Ga", 0.8333, 0.6667, 0.2235], ["Ga", 0.8333, 0.1667, 0.2235], ["N", 0.1667, 0.6667, 0.2373], ["N", 0.3333, 1.0, 0.2373], ["N", 0.1667, 0.1667, 0.2373], ["N", 0.3333, 0.5, 0.2373], ["N", 0.5, 0.8333, 0.2373], ["N", 0.5, 0.3333, 0.2373], ["N", 0.6667, 0.6667, 0.2373], ["N", 0.8333, 1.0, 0.2373], ["N", 0.6667, 0.1667, 0.2373], ["N", 0.8333, 0.5, 0.2373], ["N", 0.0, 0.8333, 0.2373], ["N", 1.0, 0.3333, 0.2373], ["H", 0.3333, 1.0, 0.2593], ["H", 0.1667, 0.1667, 0.2593], ["H", 0.3333, 0.5, 0.2593], ["H", 0.5, 0.8333, 0.2593], ["H", 0.6667, 0.6667, 0.2593], ["H", 0.6667, 0.1667, 0.2593], ["H", 0.8333, 0.5, 0.2593], ["H", 0.0, 0.8333, 0.2593], ["H", 1.0, 0.3333, 0.2593], ["Mg", 0.7034, 0.0554, 0.8638], ["O", 0.1594, 0.3187, 0.7551], ["O", 0.998, 0.1663, 0.9155], ["O", 0.2399, 0.992, 0.9076], ["O", 0.3458, 0.6821, 0.6435], ["Mg", 0.6647, 0.6743, 0.9385], ["O", 0.5157, 0.3505, 0.6918], ["O", 0.7916, 0.4478, 0.8132], ["O", 0.4857, 0.6387, 0.9156], ["O", 0.3214, 0.5739, 0.7981], ["Mg", 0.8563, 0.293, 0.8275], ["Mg", 0.61, 0.2969, 0.837], ["Mg", 0.2422, 0.6844, 0.8442], ["O", 0.0762, 0.0365, 0.8639], ["O", 0.9192, 0.6306, 0.7164], ["O", 0.1639, 0.3393, 0.6434], ["O", 0.842, 0.6643, 0.7646], ["O", 0.1728, 0.3381, 0.9621], ["Mg", 0.1992, 0.4016, 0.8214], ["O", 0.9281, 0.1269, 0.7336], ["Mg", 0.6604, 0.1048, 0.9331], ["O", 0.8222, 0.9231, 0.7902], ["O", 0.392, 0.2062, 0.8487], ["O", 0.226, 0.84, 0.8653], ["P", 0.8436, 0.1378, 0.7088], ["O", 0.8905, 0.845, 0.7246], ["O", 0.5155, 0.8373, 0.6939], ["Mg", 0.8388, 0.9877, 0.932], ["O", 0.9884, 0.9819, 0.6438], ["O", 0.6593, 0.667, 0.6888], ["Mg", 0.3473, 0.8531, 0.6664], ["Mg", 0.7039, 0.8296, 0.713], ["O", 0.0161, 0.5162, 0.7581], ["Mg", 0.5043, 0.6612, 0.6614], ["Mg", 0.0316, 0.4191, 0.8792], ["O", 0.8679, 0.4113, 0.9068], ["Mg", 0.8336, 0.454, 0.7428], ["O", 0.6474, 0.319, 0.7542], ["P", 0.208, 0.8433, 0.8979], ["Mg", 0.3566, 0.7939, 0.7835], ["O", 0.6519, 0.1519, 0.8282], ["Mg", 0.1295, 0.8734, 0.8323], ["O", 0.6227, 0.1984, 0.9001], ["O", 0.1906, 0.7513, 0.8078], ["O", 0.704, 0.4203, 0.8707], ["Mg", 0.5805, 0.7828, 0.887], ["Mg", 0.8727, 0.5692, 0.8483], ["Mg", 0.9856, 0.8307, 0.9381], ["Mg", 0.5975, 0.1524, 0.7836], ["O", 0.3399, 0.1746, 0.6432], ["O", 0.1545, 0.8226, 0.9608], ["O", 0.8471, 0.6565, 0.6463], ["Mg", 0.3221, 0.5056, 0.887], ["O", 0.646, 0.9582, 0.9082], ["Mg", 0.3269, 0.333, 0.6654], ["O", 0.3525, 0.5123, 0.6901], ["O", 0.1857, 0.6709, 0.6905], ["Mg", 0.8668, 0.53, 0.9404], ["O", 0.8282, 0.1507, 0.6414], ["P", 0.6963, 0.931, 0.7794], ["Mg", 0.6565, 0.4957, 0.663], ["O", 0.1747, 0.8503, 0.6468], ["Mg", 0.8859, 0.87, 0.869], ["O", 0.1664, 0.4957, 0.9141], ["Mg", 0.1727, 0.0249, 0.6618], ["Mg", 0.8183, 0.7515, 0.803], ["O", 0.9237, 0.7594, 0.8374], ["Mg", 0.1827, 0.4976, 0.7654], ["Mg", 0.0294, 0.181, 0.874], ["O", 0.6658, 0.8249, 0.6415], ["O", 0.2948, 0.1632, 0.7453], ["P", 0.9318, 0.747, 0.7379], ["O", 0.0342, 0.5396, 0.8474], ["Mg", 0.0119, 0.3293, 0.9391], ["O", 0.314, 0.8184, 0.9146], ["Mg", 0.1732, 0.6514, 0.9399], ["Mg", 0.3507, 0.668, 0.7082], ["P", 0.345, 0.1937, 0.8172], ["O", 0.9334, 0.2728, 0.6912], ["O", 0.6378, 0.8477, 0.7507], ["Mg", 0.1378, 0.1776, 0.726], ["Mg", 0.4751, 0.2187, 0.7245], ["O", 0.4982, 0.4944, 0.6423], ["Mg", 0.8181, 0.8106, 0.6598], ["O", 0.317, 0.3035, 0.9101], ["O", 0.436, 0.9856, 0.7635], ["Mg", 0.9648, 0.2164, 0.7716], ["O", 0.2766, 0.2796, 0.8091], ["Mg", 0.3251, 0.9883, 0.9465], ["O", 0.4091, 0.6766, 0.8596], ["Mg", 0.2613, 0.9929, 0.7638], ["Mg", 0.6377, 0.4642, 0.782], ["Mg", 0.1267, 0.6724, 0.7308], ["O", 0.7105, 0.8708, 0.8552], ["O", 0.6799, 0.3338, 0.6458], ["O", 0.8846, 0.2256, 0.8638], ["O", 0.0183, 0.3543, 0.802], ["Mg", 0.1889, 0.5141, 0.6625], ["O", 0.4872, 0.2634, 0.8006], ["Mg", 0.4975, 0.1762, 0.6642], ["Mg", 0.3289, 0.3265, 0.767], ["O", 0.6702, 0.8379, 0.9596], ["Mg", 0.4631, 0.3375, 0.9373], ["O", 0.8283, 0.8157, 0.9108], ["O", 0.059, 0.733, 0.9081], ["O", 0.6642, 0.4165, 0.9248], ["O", 0.3043, 0.6852, 0.7467], ["Mg", 0.6554, 0.9785, 0.6599], ["O", 0.2528, 0.0413, 0.8073], ["O", 0.1761, 0.3717, 0.8617], ["O", 0.0899, 0.8258, 0.7467], ["O", 0.8305, 0.6636, 0.9595], ["O", 0.0088, 0.4981, 0.6448], ["O", 0.7068, 0.129, 0.7171], ["Mg", 0.8477, 0.3221, 0.6571], ["O", 0.8257, 0.1776, 0.958], ["O", 0.6204, 0.6188, 0.8057], ["O", 0.4201, 0.0484, 0.6983], ["Mg", 0.157, 0.1797, 0.9389], ["O", 0.507, 0.0101, 0.644], ["O", 0.3404, 0.1662, 0.9598], ["O", 0.5017, 0.4989, 0.9609], ["Mg", 0.2601, 0.1503, 0.8818], ["Mg", 0.0301, 0.6687, 0.6638], ["O", 0.0007, 0.4985, 0.9604], ["O", 0.1572, 0.1638, 0.686], ["O", 0.4994, 0.9968, 0.959], ["Mg", 0.4955, 0.8181, 0.9394], ["Mg", 0.3323, 0.5066, 0.9435], ["O", 0.5617, 0.8476, 0.7985], ["Mg", 0.5084, 0.5037, 0.7112], ["P", 0.7121, 0.3564, 0.8996], ["O", 0.4987, 0.4895, 0.7531], ["Mg", 0.0068, 0.1613, 0.6607], ["Mg", 0.0137, 0.5471, 0.8016], ["O", 0.8114, 0.0088, 0.6891], ["O", 0.3352, 0.6699, 0.9622], ["Mg", 0.5575, 0.7243, 0.8311], ["Mg", 0.5083, 0.9709, 0.7235], ["O", 0.0074, 0.9993, 0.9586], ["Mg", 0.4993, 0.6366, 0.776], ["O", 0.7424, 0.0871, 0.777]]}, "structure_after_r2scan": {"lattice_angstrom": [[9.567, 5.524, 0.0], [-9.567, 5.524, 0.0], [0.0, 0.0, 46.474]], "sites_fractional": [["Ga", 0.0029, 0.4997, 0.6036], ["Ga", 0.1695, 0.8375, 0.6056], ["Ga", 0.9989, 0.9967, 0.6038], ["Ga", 0.1678, 0.3353, 0.6036], ["Ga", 0.3364, 0.67, 0.6036], ["Ga", 0.3349, 0.1691, 0.6037], ["Ga", 0.5, 0.4993, 0.603], ["Ga", 0.6664, 0.8319, 0.6019], ["Ga", 0.5009, 0.0024, 0.6041], ["Ga", 0.6679, 0.3323, 0.6046], ["Ga", 0.8366, 0.6639, 0.6048], ["Ga", 0.8322, 0.1618, 0.6019], ["N", 0.1674, 0.6696, 0.5908], ["N", 0.3335, 0.0008, 0.5903], ["N", 0.1658, 0.1661, 0.5903], ["N", 0.3341, 0.5017, 0.5895], ["N", 0.5014, 0.8364, 0.5894], ["N", 0.5031, 0.3333, 0.5899], ["N", 0.6708, 0.6654, 0.59], ["N", 0.8348, 0.9973, 0.5889], ["N", 0.667, 0.1674, 0.5897], ["N", 0.8348, 0.4983, 0.5905], ["N", 0.0014, 0.8312, 0.5906], ["N", 0.9998, 0.3326, 0.5896], ["Ga", 0.1668, 0.6676, 0.5484], ["Ga", 0.3332, 0.9998, 0.5483], ["Ga", 0.1665, 0.1666, 0.5482], ["Ga", 0.3333, 0.5003, 0.5479], ["Ga", 0.5, 0.834, 0.5477], ["Ga", 0.5007, 0.3332, 0.548], ["Ga", 0.6676, 0.6663, 0.548], ["Ga", 0.8339, 0.9997, 0.5474], ["Ga", 0.6662, 0.1669, 0.5479], ["Ga", 0.8332, 0.4997, 0.5483], ["Ga", 0.0003, 0.8328, 0.5484], ["Ga", 0.0003, 0.3336, 0.5478], ["N", 0.0, 0.5, 0.5341], ["N", 0.1667, 0.8333, 0.5341], ["N", 0.0, 0.0, 0.5341], ["N", 0.1667, 0.3333, 0.5341], ["N", 0.3333, 0.6667, 0.5341], ["N", 0.3333, 0.1667, 0.5341], ["N", 0.5, 0.5, 0.5341], ["N", 0.6667, 0.8333, 0.5341], ["N", 0.5, 0.0, 0.5341], ["N", 0.6667, 0.3333, 0.5341], ["N", 0.8333, 0.6667, 0.5341], ["N", 0.8333, 0.1667, 0.5341], ["Ga", 0.0, 0.5, 0.492], ["Ga", 0.1667, 0.8333, 0.492], ["Ga", 0.0, 0.0, 0.492], ["Ga", 0.1667, 0.3333, 0.492], ["Ga", 0.3333, 0.6667, 0.492], ["Ga", 0.3333, 0.1667, 0.492], ["Ga", 0.5, 0.5, 0.492], ["Ga", 0.6667, 0.8333, 0.492], ["Ga", 0.5, 0.0, 0.492], ["Ga", 0.6667, 0.3333, 0.492], ["Ga", 0.8333, 0.6667, 0.492], ["Ga", 0.8333, 0.1667, 0.492], ["N", 0.1667, 0.6667, 0.4782], ["N", 0.3333, 1.0, 0.4782], ["N", 0.1667, 0.1667, 0.4782], ["N", 0.3333, 0.5, 0.4782], ["N", 0.5, 0.8333, 0.4782], ["N", 0.5, 0.3333, 0.4782], ["N", 0.6667, 0.6667, 0.4782], ["N", 0.8333, 1.0, 0.4782], ["N", 0.6667, 0.1667, 0.4782], ["N", 0.8333, 0.5, 0.4782], ["N", 0.0, 0.8333, 0.4782], ["N", 1.0, 0.3333, 0.4782], ["Ga", 0.1667, 0.6667, 0.4361], ["Ga", 0.3333, 1.0, 0.4361], ["Ga", 0.1667, 0.1667, 0.4361], ["Ga", 0.3333, 0.5, 0.4361], ["Ga", 0.5, 0.8333, 0.4361], ["Ga", 0.5, 0.3333, 0.4361], ["Ga", 0.6667, 0.6667, 0.4361], ["Ga", 0.8333, 1.0, 0.4361], ["Ga", 0.6667, 0.1667, 0.4361], ["Ga", 0.8333, 0.5, 0.4361], ["Ga", 0.0, 0.8333, 0.4361], ["Ga", 1.0, 0.3333, 0.4361], ["N", 0.0, 0.5, 0.4223], ["N", 0.1667, 0.8333, 0.4223], ["N", 0.0, 0.0, 0.4223], ["N", 0.1667, 0.3333, 0.4223], ["N", 0.3333, 0.6667, 0.4223], ["N", 0.3333, 0.1667, 0.4223], ["N", 0.5, 0.5, 0.4223], ["N", 0.6667, 0.8333, 0.4223], ["N", 0.5, 0.0, 0.4223], ["N", 0.6667, 0.3333, 0.4223], ["N", 0.8333, 0.6667, 0.4223], ["N", 0.8333, 0.1667, 0.4223], ["Ga", 0.0, 0.5, 0.3802], ["Ga", 0.1667, 0.8333, 0.3802], ["Ga", 0.0, 0.0, 0.3802], ["Ga", 0.1667, 0.3333, 0.3802], ["Ga", 0.3333, 0.6667, 0.3802], ["Ga", 0.3333, 0.1667, 0.3802], ["Ga", 0.5, 0.5, 0.3802], ["Ga", 0.6667, 0.8333, 0.3802], ["Ga", 0.5, 0.0, 0.3802], ["Ga", 0.6667, 0.3333, 0.3802], ["Ga", 0.8333, 0.6667, 0.3802], ["Ga", 0.8333, 0.1667, 0.3802], ["N", 0.1667, 0.6667, 0.3664], ["N", 0.3333, 1.0, 0.3664], ["N", 0.1667, 0.1667, 0.3664], ["N", 0.3333, 0.5, 0.3664], ["N", 0.5, 0.8333, 0.3664], ["N", 0.5, 0.3333, 0.3664], ["N", 0.6667, 0.6667, 0.3664], ["N", 0.8333, 1.0, 0.3664], ["N", 0.6667, 0.1667, 0.3664], ["N", 0.8333, 0.5, 0.3664], ["N", 0.0, 0.8333, 0.3664], ["N", 1.0, 0.3333, 0.3664], ["H", 0.3333, 1.0, 0.3445], ["H", 0.1667, 0.1667, 0.3445], ["H", 0.3333, 0.5, 0.3445], ["H", 0.5, 0.8333, 0.3445], ["H", 0.6667, 0.6667, 0.3445], ["H", 0.6667, 0.1667, 0.3445], ["H", 0.8333, 0.5, 0.3445], ["H", 0.0, 0.8333, 0.3445], ["H", 1.0, 0.3333, 0.3445], ["Ga", 0.0004, 0.4995, 0.9995], ["Ga", 0.1615, 0.8299, 0.9999], ["Ga", 0.0006, 0.0008, 0.9994], ["Ga", 0.1668, 0.3346, 0.0013], ["Ga", 0.3327, 0.668, 0.0012], ["Ga", 0.331, 0.1653, 0.9991], ["Ga", 0.5006, 0.5023, 0.9998], ["Ga", 0.6676, 0.8349, 0.9986], ["Ga", 0.4972, 0.9971, 0.999], ["Ga", 0.6661, 0.3334, 0.0082], ["Ga", 0.8325, 0.6699, 0.9994], ["Ga", 0.8314, 0.1659, 0.9973], ["N", 0.1642, 0.6654, 0.0143], ["N", 0.3321, 0.9992, 0.0132], ["N", 0.1676, 0.167, 0.014], ["N", 0.3346, 0.5015, 0.0145], ["N", 0.5015, 0.8353, 0.0138], ["N", 0.4979, 0.3328, 0.0139], ["N", 0.6665, 0.6681, 0.0136], ["N", 0.8335, 0.0024, 0.013], ["N", 0.6648, 0.1646, 0.0133], ["N", 0.8336, 0.5019, 0.0137], ["N", 0.9979, 0.8336, 0.0142], ["N", 0.9959, 0.3314, 0.0134], ["Ga", 0.1666, 0.6669, 0.0559], ["Ga", 0.3331, 0.9996, 0.0552], ["Ga", 0.1663, 0.1662, 0.0557], ["Ga", 0.3334, 0.5004, 0.056], ["Ga", 0.5007, 0.8335, 0.0555], ["Ga", 0.4973, 0.3332, 0.0565], ["Ga", 0.6669, 0.6676, 0.0554], ["Ga", 0.8335, 0.0002, 0.055], ["Ga", 0.6667, 0.1637, 0.0562], ["Ga", 0.8359, 0.5029, 0.0565], ["Ga", 0.0, 0.8339, 0.0557], ["Ga", 0.9991, 0.3327, 0.0554], ["N", 0.0, 0.5, 0.0697], ["N", 0.1667, 0.8333, 0.0697], ["N", 0.0, 0.0, 0.0697], ["N", 0.1667, 0.3333, 0.0697], ["N", 0.3333, 0.6667, 0.0697], ["N", 0.3333, 0.1667, 0.0697], ["N", 0.5, 0.5, 0.0697], ["N", 0.6667, 0.8333, 0.0697], ["N", 0.5, 0.0, 0.0697], ["N", 0.6667, 0.3333, 0.0697], ["N", 0.8333, 0.6667, 0.0697], ["N", 0.8333, 0.1667, 0.0697], ["Ga", 0.0, 0.5, 0.1118], ["Ga", 0.1667, 0.8333, 0.1118], ["Ga", 0.0, 0.0, 0.1118], ["Ga", 0.1667, 0.3333, 0.1118], ["Ga", 0.3333, 0.6667, 0.1118], ["Ga", 0.3333, 0.1667, 0.1118], ["Ga", 0.5, 0.5, 0.1118], ["Ga", 0.6667, 0.8333, 0.1118], ["Ga", 0.5, 0.0, 0.1118], ["Ga", 0.6667, 0.3333, 0.1118], ["Ga", 0.8333, 0.6667, 0.1118], ["Ga", 0.8333, 0.1667, 0.1118], ["N", 0.1667, 0.6667, 0.1255], ["N", 0.3333, 1.0, 0.1255], ["N", 0.1667, 0.1667, 0.1255], ["N", 0.3333, 0.5, 0.1255], ["N", 0.5, 0.8333, 0.1255], ["N", 0.5, 0.3333, 0.1255], ["N", 0.6667, 0.6667, 0.1255], ["N", 0.8333, 1.0, 0.1255], ["N", 0.6667, 0.1667, 0.1255], ["N", 0.8333, 0.5, 0.1255], ["N", 0.0, 0.8333, 0.1255], ["N", 1.0, 0.3333, 0.1255], ["Ga", 0.1667, 0.6667, 0.1677], ["Ga", 0.3333, 1.0, 0.1677], ["Ga", 0.1667, 0.1667, 0.1677], ["Ga", 0.3333, 0.5, 0.1677], ["Ga", 0.5, 0.8333, 0.1677], ["Ga", 0.5, 0.3333, 0.1677], ["Ga", 0.6667, 0.6667, 0.1677], ["Ga", 0.8333, 1.0, 0.1677], ["Ga", 0.6667, 0.1667, 0.1677], ["Ga", 0.8333, 0.5, 0.1677], ["Ga", 0.0, 0.8333, 0.1677], ["Ga", 1.0, 0.3333, 0.1677], ["N", 0.0, 0.5, 0.1814], ["N", 0.1667, 0.8333, 0.1814], ["N", 0.0, 0.0, 0.1814], ["N", 0.1667, 0.3333, 0.1814], ["N", 0.3333, 0.6667, 0.1814], ["N", 0.3333, 0.1667, 0.1814], ["N", 0.5, 0.5, 0.1814], ["N", 0.6667, 0.8333, 0.1814], ["N", 0.5, 0.0, 0.1814], ["N", 0.6667, 0.3333, 0.1814], ["N", 0.8333, 0.6667, 0.1814], ["N", 0.8333, 0.1667, 0.1814], ["Ga", 0.0, 0.5, 0.2235], ["Ga", 0.1667, 0.8333, 0.2235], ["Ga", 0.0, 0.0, 0.2235], ["Ga", 0.1667, 0.3333, 0.2235], ["Ga", 0.3333, 0.6667, 0.2235], ["Ga", 0.3333, 0.1667, 0.2235], ["Ga", 0.5, 0.5, 0.2235], ["Ga", 0.6667, 0.8333, 0.2235], ["Ga", 0.5, 0.0, 0.2235], ["Ga", 0.6667, 0.3333, 0.2235], ["Ga", 0.8333, 0.6667, 0.2235], ["Ga", 0.8333, 0.1667, 0.2235], ["N", 0.1667, 0.6667, 0.2373], ["N", 0.3333, 1.0, 0.2373], ["N", 0.1667, 0.1667, 0.2373], ["N", 0.3333, 0.5, 0.2373], ["N", 0.5, 0.8333, 0.2373], ["N", 0.5, 0.3333, 0.2373], ["N", 0.6667, 0.6667, 0.2373], ["N", 0.8333, 1.0, 0.2373], ["N", 0.6667, 0.1667, 0.2373], ["N", 0.8333, 0.5, 0.2373], ["N", 0.0, 0.8333, 0.2373], ["N", 1.0, 0.3333, 0.2373], ["H", 0.3333, 1.0, 0.2593], ["H", 0.1667, 0.1667, 0.2593], ["H", 0.3333, 0.5, 0.2593], ["H", 0.5, 0.8333, 0.2593], ["H", 0.6667, 0.6667, 0.2593], ["H", 0.6667, 0.1667, 0.2593], ["H", 0.8333, 0.5, 0.2593], ["H", 0.0, 0.8333, 0.2593], ["H", 1.0, 0.3333, 0.2593], ["Mg", 0.6771, 0.0314, 0.8616], ["O", 0.1571, 0.3396, 0.7531], ["O", 0.9964, 0.1645, 0.9165], ["O", 0.2074, 0.978, 0.9075], ["O", 0.3414, 0.68, 0.643], ["Mg", 0.6636, 0.672, 0.9364], ["O", 0.5136, 0.3547, 0.6913], ["O", 0.7677, 0.4237, 0.8127], ["O", 0.4737, 0.6389, 0.9151], ["O", 0.3335, 0.5147, 0.7974], ["Mg", 0.8345, 0.2717, 0.8282], ["Mg", 0.5838, 0.2725, 0.837], ["Mg", 0.2038, 0.664, 0.8438], ["O", 0.0475, 0.0207, 0.864], ["O", 0.9048, 0.6133, 0.7181], ["O", 0.163, 0.3392, 0.6432], ["O", 0.8393, 0.6622, 0.7667], ["O", 0.1707, 0.3416, 0.9623], ["Mg", 0.1805, 0.3723, 0.8226], ["O", 0.9162, 0.1283, 0.7343], ["Mg", 0.6513, 0.108, 0.9322], ["O", 0.8001, 0.9135, 0.7937], ["O", 0.3613, 0.177, 0.8489], ["O", 0.1889, 0.8248, 0.8647], ["P", 0.838, 0.1372, 0.7081], ["O", 0.8993, 0.841, 0.7257], ["O", 0.4987, 0.8431, 0.6927], ["Mg", 0.8427, 0.9918, 0.9354], ["O", 0.9894, 0.9829, 0.6441], ["O", 0.6596, 0.6737, 0.6892], ["Mg", 0.3432, 0.848, 0.6657], ["Mg", 0.721, 0.8318, 0.7154], ["O", 0.985, 0.4677, 0.7563], ["Mg", 0.5016, 0.663, 0.6615], ["Mg", 0.007, 0.4029, 0.8797], ["O", 0.8397, 0.3951, 0.9081], ["Mg", 0.8093, 0.4264, 0.7394], ["O", 0.6294, 0.303, 0.7543], ["P", 0.1821, 0.8312, 0.8977], ["Mg", 0.3505, 0.8002, 0.7804], ["O", 0.6289, 0.1297, 0.8285], ["Mg", 0.0899, 0.9005, 0.8404], ["O", 0.5781, 0.2236, 0.9122], ["O", 0.1815, 0.6704, 0.8018], ["O", 0.6785, 0.3973, 0.8699], ["Mg", 0.5227, 0.7723, 0.8847], ["Mg", 0.8448, 0.5518, 0.847], ["Mg", 0.9868, 0.8393, 0.9391], ["Mg", 0.5779, 0.1393, 0.7829], ["O", 0.3372, 0.176, 0.6432], ["O", 0.1545, 0.8248, 0.9606], ["O", 0.8446, 0.6573, 0.6461], ["Mg", 0.2958, 0.4836, 0.8877], ["O", 0.6109, 0.9571, 0.9052], ["Mg", 0.3261, 0.3349, 0.6656], ["O", 0.3529, 0.5164, 0.6896], ["O", 0.1749, 0.6601, 0.6906], ["Mg", 0.8812, 0.5526, 0.9371], ["O", 0.8257, 0.1483, 0.6414], ["P", 0.6768, 0.9155, 0.78], ["Mg", 0.6552, 0.4969, 0.6628], ["O", 0.1724, 0.8486, 0.6468], ["Mg", 0.8441, 0.8485, 0.8707], ["O", 0.1476, 0.4886, 0.9133], ["Mg", 0.1757, 0.0265, 0.6636], ["Mg", 0.8021, 0.7437, 0.8038], ["O", 0.897, 0.7462, 0.8394], ["Mg", 0.19, 0.5137, 0.7723], ["Mg", 0.9983, 0.1611, 0.875], ["O", 0.6629, 0.8263, 0.6414], ["O", 0.2793, 0.1683, 0.7473], ["P", 0.9283, 0.7347, 0.7396], ["O", 0.002, 0.5204, 0.8487], ["Mg", 0.0065, 0.3278, 0.9398], ["O", 0.2967, 0.8138, 0.9124], ["Mg", 0.1707, 0.648, 0.9397], ["Mg", 0.3466, 0.6683, 0.7088], ["P", 0.3185, 0.1642, 0.8169], ["O", 0.9333, 0.271, 0.6907], ["O", 0.6332, 0.8258, 0.7515], ["Mg", 0.1346, 0.1922, 0.7266], ["Mg", 0.4562, 0.2259, 0.7254], ["O", 0.4987, 0.4977, 0.6421], ["Mg", 0.8161, 0.8123, 0.6596], ["O", 0.3125, 0.3083, 0.9103], ["O", 0.4177, 0.9821, 0.7615], ["Mg", 0.9646, 0.2676, 0.7654], ["O", 0.2388, 0.2379, 0.8092], ["Mg", 0.3216, 0.9887, 0.9447], ["O", 0.3663, 0.6483, 0.8582], ["Mg", 0.2441, 0.9906, 0.7612], ["Mg", 0.6265, 0.449, 0.7821], ["Mg", 0.1081, 0.6401, 0.7309], ["O", 0.6687, 0.8406, 0.8554], ["O", 0.6783, 0.3343, 0.6458], ["O", 0.8555, 0.205, 0.8653], ["O", 0.0027, 0.3409, 0.8043], ["Mg", 0.1866, 0.5125, 0.6628], ["O", 0.4627, 0.2392, 0.8012], ["Mg", 0.4946, 0.1796, 0.6647], ["Mg", 0.3163, 0.3407, 0.7702], ["O", 0.6682, 0.8377, 0.9592], ["Mg", 0.4647, 0.3354, 0.9357], ["O", 0.8301, 0.8245, 0.9127], ["O", 0.038, 0.7165, 0.9098], ["O", 0.6733, 0.4737, 0.9206], ["O", 0.2938, 0.6753, 0.7471], ["Mg", 0.6498, 0.9779, 0.6605], ["O", 0.2299, 0.0084, 0.8078], ["O", 0.1517, 0.3431, 0.863], ["O", 0.0866, 0.8041, 0.7475], ["O", 0.8346, 0.6709, 0.96], ["O", 0.0056, 0.4956, 0.6443], ["O", 0.7012, 0.1348, 0.7139], ["Mg", 0.845, 0.3197, 0.6568], ["O", 0.8185, 0.1682, 0.9576], ["O", 0.6119, 0.6007, 0.8058], ["O", 0.403, 0.0568, 0.6984], ["Mg", 0.1573, 0.1827, 0.9403], ["O", 0.5031, 0.0112, 0.6441], ["O", 0.3359, 0.166, 0.9592], ["O", 0.4993, 0.4958, 0.9606], ["Mg", 0.2366, 0.1531, 0.882], ["Mg", 0.0277, 0.6661, 0.6633], ["O", 0.9951, 0.4985, 0.96], ["O", 0.1557, 0.1668, 0.6868], ["O", 0.4932, 0.9933, 0.9589], ["Mg", 0.4962, 0.8193, 0.9401], ["Mg", 0.3346, 0.5067, 0.944], ["O", 0.5354, 0.8241, 0.7972], ["Mg", 0.508, 0.508, 0.7108], ["P", 0.6914, 0.3683, 0.9017], ["O", 0.4995, 0.4769, 0.7517], ["Mg", 0.0072, 0.1615, 0.6609], ["Mg", 0.9824, 0.5151, 0.8009], ["O", 0.806, 0.0048, 0.6898], ["O", 0.3326, 0.6694, 0.9619], ["Mg", 0.5138, 0.6807, 0.8294], ["Mg", 0.4986, 0.9827, 0.7213], ["O", 0.0084, 0.0046, 0.96], ["Mg", 0.5036, 0.6262, 0.7741], ["O", 0.7094, 0.0653, 0.7752]]}, "definitions": "The barrier for holes is the channel's valence edge less the insulator's, and that for electrons is the insulator's conduction edge less the channel's. By our own rule, the glass's valence edge passes over one filled level for every 20 anions, which in oxides usually puts it 0.2 to 0.7 eV under the highest, and with nitrogen can put it further. Its conduction edge passes over up to as many empty levels that are spread over fewer than ten atoms.", "run_times": ["r²SCAN and HSE06 on the channel's crystal (4 atoms): 11 s on 16 vCPUs (Intel Xeon).", "melt, quench and vibrations of the glass with PET-MAD, 6 runs (129 atoms): 1,423 to 2,950 s each on 4 vCPUs (AMD EPYC, Intel Xeon).", "r²SCAN relaxation of the glass in the DFT code, 6 runs (129 atoms): 160 to 413 s each on 16 vCPUs (Intel Xeon).", "levels of the glass in the DFT code, once with HSE06 and twice with dielectric-dependent PBE0, 6 runs (129 atoms): 601 to 779 s each on 16 vCPUs (Intel Xeon).", "melt and quench of the insulator on the channel with PET-MAD, 10 runs (310 atoms): 1,066 to 3,032 s each on 16 vCPUs (AMD EPYC, Intel Xeon).", "r²SCAN relaxation of the stack in the DFT code, 10 runs (400 atoms): 438 to 1,544 s each on 16 vCPUs (Intel Xeon)."]}